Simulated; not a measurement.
{"material": "PtCoO₂ on β-Ga₂O₃(001)", "family": "contacts to zinc oxide and gallium oxide", "design": {"semiconductor": "beta-Ga2O3", "face": "(001)", "contact": "PtCoO2"}, "name": "PtCoO₂ on β-Ga₂O₃(001)", "semiconductor": "beta-Ga2O3", "semiconductor_face": "(001)", "contact": "PtCoO2", "contact_structure": "delafossite", "contact_space_group": "R-3m", "spin": "none, so any magnetic order is left out", "terminating_element": null, "segregated_element": null, "method": "Periodic cells of alternating semiconductor and contact, each with two interfaces and its own orientation of the contact, which takes the strain. The learned potential PET-MAD chose each cell's endings and arrangement. The DFT code then relaxed all but the semiconductor's middle in r²SCAN (PAW, 480 eV). A barrier joins r²SCAN's Fermi level to the bulk's HSE06 band edges through the electrostatic potential in that middle. It and the interface energy are means of the cell's two interfaces. The interface energy is against the bulk semiconductor and the strained contact, whose strain energy is the learned potential's, at the chemical potentials given, which are in the middle of any range that is left free, and against the pure element for any added atoms. That with no reservoir has each cell at the potentials that favour it least, of those that the two crystals allow. A relaxation has settled once its forces are under 0.12 eV/Å and the next step promises under 0.03 eV, or once they are under 0.35 eV/Å and two steps have gained under 0.03 eV.", "check_against_measurements": {"summary": "This method failed its comparison with measurements on such contacts. Against published electron barriers of 28 contacts on ZnO and β-Ga₂O₃, it was 0.57 eV off (root mean square), and 0.28 eV too low on average. The difference between two contacts was 0.75 eV off, which is worse than the 0.25 eV of predicting none, as it makes barriers vary with the metal far more than measured ones do. Compounds and interface energies are unchecked. That comparison came before the search was made to favour stoichiometric faces, and a rerun of most of its cases was still worse than predicting none. The calculated gaps of ZnO and β-Ga₂O₃ are only 2.50 and 4.19 eV, against a measured 3.35 (as quoted in Allen's thesis, University of Canterbury, 2008) and 4.88 (as quoted by Mock et al., Physical Review B 96, 245205, 2017), so hole barriers are probably too low. So these values are this method's, and aren't known to be a real contact's.", "properties": {}}, "notes": ["every interface is clean and at 0 K; the search lets the outer 3 to 4 Å of each crystal mix, which for a reactive metal can take up most or all of the contact, as that may be only 11 Å thick", "the search is short and can miss the lowest arrangement, and the barriers have no image lowering or band bending", "the k-mesh is shifted to leave out the zone's centre, so states at a band's very edge aren't sampled; a negative barrier means that the Fermi level lies in the band, and its size is rough"], "caution": "Some of these results are doubtful; see the notes after them.", "electron_barrier_eV": 1.43, "hole_barrier_eV": 2.76, "hse06_band_gap_eV": 4.19, "interface_energy_J_per_m2": 0.67, "interface_energy_with_no_reservoir_J_per_m2": 2.73, "values_are": "means over the cells", "cells_without_a_result": 0, "barrier_standard_error_eV": 0.16, "barrier_standard_error_is": "from the 0.27 eV by which such a contact's cells usually scatter", "chemical_potentials_against_the_elements_eV": {"Ga": -4.13, "O": -0.72, "Pt": -1.44, "Co": -1.44}, "cells": [{"contact_face": "(0001)", "contact_strains_percent": [2.4, -4.1], "area_angstrom2": 74.5, "formula": "Co33Ga62O155Pt22", "electron_barrier_eV": 1.71, "hole_barrier_eV": 2.48, "interface_energy_J_per_m2": 0.73, "rough_electron_barriers_at_the_semiconductors_upper_and_lower_faces_from_the_field_in_its_middle_eV": [2.07, 1.34], "k_mesh": [4, 4, 1], "largest_force_eV_per_angstrom": 0.079, "relaxation_settled": true, "thickest_mixed_layer_angstrom": 0.0, "contact_atoms": 121, "contact_atoms_over_3.6_angstrom_from_the_semiconductors": 79, "structure_from_the_learned_potential": {"lattice_angstrom": [[4.557, 6.128, 0.0], [-7.596, 6.128, 0.0], [1.864, 3.298, 37.725]], "species": ["O", "O", "O", "O", "O", "O", "O", "O", "O", "O", "O", "Co", "Co", "Co", "Co", "Co", "Co", "Co", "Co", "Co", "Co", "Co", "O", "O", "O", "O", "O", "O", "O", "O", "O", "O", "O", "Ga", "Ga", "Ga", "Ga", "O", "O", "O", "O", "Ga", "Ga", "Ga", "O", "O", "O", "O", "O", "O", "O", "O", "Ga", "Ga", "Ga", "Ga", "O", "O", "O", "O", "Ga", "Ga", "Ga", "Ga", "O", "O", "O", "O", "O", "O", "O", "O", "Ga", "Ga", "Ga", "Ga", "O", "O", "O", "O", "Ga", "Ga", "Ga", "Ga", "O", "O", "O", "O", "O", "O", "O", "O", "Ga", "Ga", "Ga", "Ga", "O", "O", "O", "O", "Ga", "Ga", "Ga", "Ga", "O", "O", "O", "O", "O", "O", "O", "O", "Ga", "Ga", "Ga", "Ga", "O", "O", "O", "O", "Ga", "Ga", "Ga", "Ga", "O", "O", "O", "O", "O", "O", "O", "O", "Ga", "Ga", "Ga", "Ga", "O", "O", "O", "O", "Ga", "Ga", "Ga", "Ga", "O", "O", "O", "O", "O", "O", "O", "O", "Ga", "Ga", "Ga", "Ga", "O", "O", "O", "O", "Ga", "Ga", "Ga", "Ga", "O", "O", "O", "O", "O", "O", "O", "O", "Ga", "Ga", "Ga", "O", "O", "O", "O", "Ga", "Ga", "Ga", "Ga", "O", "O", "O", "O", "O", "O", "O", "O", "O", "O", "O", "O", "Co", "Co", "Co", "Co", "Co", "Co", "Co", "Co", "Co", "Co", "Co", "O", "O", "O", "O", "O", "O", "O", "O", "O", "O", "O", "Pt", "Pt", "Pt", "Pt", "Pt", "Pt", "Pt", "Pt", "Pt", "Pt", "Pt", "O", "O", "O", "O", "O", "O", "O", "O", "O", "O", "O", "Co", "Co", "Co", "Co", "Co", "Co", "Co", "Co", "Co", "Co", "Co", "O", "O", "O", "O", "O", "O", "O", "O", "O", "O", "O", "Pt", "Pt", "Pt", "Pt", "Pt", "Pt", "Pt", "Pt", "Pt", "Pt", "Pt"], "cartesian_positions_angstrom": [[-4.903, 4.35, -13.765], [-2.373, 3.188, -13.754], [-2.682, 8.76, -13.725], [0.036, 2.053, -13.713], [-0.204, 7.6, -13.729], [2.394, 3.75, -13.7], [-5.083, 7.102, -13.697], [-0.135, 4.871, -13.691], [-2.571, 6.01, -13.692], [-2.883, 11.572, -13.675], [2.253, 6.464, -13.659], [0.564, 9.093, -12.862], [0.764, 3.526, -12.787], [-1.923, 10.261, -12.784], [-4.302, 8.527, -12.747], [-1.568, 1.814, -12.729], [-1.728, 4.667, -12.726], [-4.184, 5.779, -12.722], [-1.816, 7.438, -12.712], [-6.682, 6.872, -12.687], [0.65, 6.296, -12.678], [3.136, 5.164, -12.656], [1.381, 7.771, -11.87], [-0.964, 8.989, -11.865], [1.667, 2.259, -11.794], [-0.896, 3.338, -11.785], [-3.415, 7.219, -11.753], [-3.493, 9.947, -11.739], [-5.769, 5.559, -11.742], [-3.363, 4.392, -11.75], [1.521, 4.847, -11.657], [3.878, 6.604, -11.595], [-0.968, 6.158, -11.583], [0.011, 9.514, -10.212], [1.499, 3.36, -10.124], [-3.04, 9.362, -10.02], [-1.573, 3.248, -10.008], [-4.576, 8.438, -9.665], [-0.001, 2.317, -9.658], [-1.525, 8.43, -9.628], [-3.121, 2.5, -9.607], [-1.21, 6.591, -9.524], [-0.278, 0.495, -9.478], [-4.582, 6.694, -9.123], [-3.033, 10.907, -9.007], [-4.664, 4.829, -8.997], [-1.518, 4.793, -8.983], [1.522, 4.538, -8.739], [-3.019, 6.73, -8.084], [-6.15, 6.764, -8.084], [3.098, 6.717, -8.05], [-0.067, 6.717, -8.059], [0.072, 4.898, -7.435], [2.955, 4.885, -7.438], [-1.556, 11.005, -7.385], [-2.983, 4.862, -7.363], [-1.513, 9.116, -7.089], [-4.537, 9.069, -7.068], [-0.044, 2.996, -7.031], [-3.029, 2.991, -7.031], [0.014, 8.083, -6.834], [-1.532, 1.935, -6.791], [1.484, 2.032, -6.773], [-3.01, 8.105, -6.754], [-3.068, 11.297, -6.284], [-4.557, 5.224, -6.294], [1.522, 5.261, -6.228], [-1.494, 5.224, -6.265], [-0.004, 7.636, -5.044], [-1.521, 1.469, -5.02], [-3.033, 7.584, -5.017], [-6.077, 7.598, -5.034], [-3.038, 10.878, -4.484], [-4.557, 4.751, -4.484], [1.519, 4.751, -4.484], [-1.519, 4.751, -4.484], [0.0, 3.757, -4.196], [-4.557, 9.885, -4.196], [-3.038, 3.757, -4.196], [-1.519, 9.885, -4.196], [0.0, 1.848, -3.866], [-4.557, 7.976, -3.866], [1.519, 7.976, -3.866], [-1.519, 7.976, -3.866], [-3.038, 12.213, -3.178], [-4.557, 6.085, -3.178], [1.519, 6.085, -3.178], [-1.519, 6.085, -3.178], [0.0, 8.141, -2.462], [-1.519, 2.013, -2.462], [-3.038, 8.141, -2.462], [-6.076, 8.141, -2.462], [0.0, 6.251, -1.775], [3.038, 6.251, -1.775], [-3.038, 6.251, -1.775], [-6.076, 6.251, -1.775], [0.0, 4.341, -1.445], [3.038, 4.341, -1.445], [-3.038, 4.341, -1.445], [-1.519, 10.469, -1.445], [0.0, 9.476, -1.156], [-1.519, 3.348, -1.156], [-3.038, 9.476, -1.156], [1.519, 3.348, -1.156], [0.0, 0.476, -0.616], [-4.557, 6.604, -0.616], [1.519, 6.604, -0.616], [-1.519, 6.604, -0.616], [0.0, 9.008, 0.616], [-1.519, 2.88, 0.616], [-3.038, 9.008, 0.616], [1.519, 2.88, 0.616], [0.0, 0.008, 1.156], [-4.557, 6.136, 1.156], [1.519, 6.136, 1.156], [-1.519, 6.136, 1.156], [0.0, 5.143, 1.445], [3.038, 5.143, 1.445], [-3.038, 5.143, 1.445], [-6.076, 5.143, 1.445], [0.0, 3.233, 1.775], [-4.557, 9.361, 1.775], [-3.038, 3.233, 1.775], [-1.519, 9.361, 1.775], [0.0, 1.343, 2.462], [-4.557, 7.471, 2.462], [1.519, 7.471, 2.462], [-1.519, 7.471, 2.462], [0.0, 9.527, 3.178], [-1.519, 3.399, 3.178], [-3.038, 9.527, 3.178], [1.519, 3.399, 3.178], [0.0, 7.636, 3.866], [-1.519, 1.509, 3.866], [-3.038, 7.636, 3.866], [-6.076, 7.636, 3.866], [0.0, 5.727, 4.196], [3.038, 5.727, 4.196], [-3.038, 5.727, 4.196], [-6.076, 5.727, 4.196], [-4.557, 4.734, 4.484], [-1.519, 4.734, 4.484], [-3.038, 10.861, 4.484], [1.519, 4.734, 4.484], [0.002, 1.875, 4.984], [-4.563, 8.021, 5.04], [1.526, 7.998, 5.02], [-1.52, 8.014, 5.009], [-4.532, 4.258, 6.255], [-1.543, 4.327, 6.257], [-3.055, 10.493, 6.337], [1.532, 4.281, 6.268], [-0.001, 1.303, 6.696], [-4.56, 7.49, 6.79], [-1.5, 7.515, 6.772], [1.523, 7.57, 6.805], [0.024, 6.54, 7.042], [-6.076, 6.509, 7.092], [-3.031, 6.562, 7.113], [3.03, 6.534, 7.12], [-0.031, 4.663, 7.356], [3.001, 4.661, 7.454], [-1.413, 10.737, 7.471], [-3.078, 4.615, 7.511], [0.031, 2.726, 7.873], [-1.605, 8.902, 7.972], [-2.898, 2.741, 8.07], [-4.61, 8.803, 8.208], [-4.546, 4.923, 8.82], [-1.605, 4.792, 8.827], [1.606, 4.774, 8.884], [-3.062, 10.761, 9.198], [-2.934, 8.887, 9.22], [-1.454, 2.8, 9.244], [1.332, 2.815, 9.321], [-0.106, 7.043, 9.75], [3.015, 7.083, 9.832], [-6.12, 7.047, 9.825], [-2.975, 7.188, 9.905], [1.42, 6.256, 10.11], [-4.526, 6.17, 10.137], [-1.484, 6.043, 10.209], [-3.097, 12.236, 10.371], [-0.085, 3.237, 10.354], [-1.384, 5.205, 11.978], [-3.949, 6.16, 12.021], [3.637, 5.701, 12.085], [-1.616, 10.712, 12.092], [-3.953, 9.025, 12.103], [1.096, 6.72, 12.093], [-3.665, 3.422, 12.1], [-1.472, 7.892, 12.108], [1.23, 4.044, 12.184], [-1.185, 2.317, 12.229], [-6.328, 7.344, 12.248], [-0.715, 9.344, 13.024], [-2.972, 4.883, 13.023], [-3.076, 7.69, 13.028], [-0.43, 3.814, 13.039], [-3.182, 10.455, 13.079], [-0.581, 6.588, 13.045], [1.78, 8.256, 13.072], [-5.533, 8.82, 13.099], [1.938, 5.45, 13.122], [-5.456, 5.998, 13.122], [-0.297, 1.043, 13.166], [-2.191, 6.348, 14.013], [-2.06, 3.608, 14.03], [-2.333, 9.103, 14.035], [0.325, 5.27, 14.045], [0.149, 8.014, 14.038], [-4.532, 4.651, 14.047], [-4.669, 7.45, 14.071], [2.824, 4.125, 14.091], [0.431, 2.521, 14.094], [2.647, 6.925, 14.106], [-7.024, 5.781, 14.117], [-2.191, 6.35, 16.017], [0.311, 5.256, 16.044], [2.796, 4.132, 16.074], [-4.538, 4.666, 16.041], [-2.056, 3.583, 16.035], [0.431, 2.487, 16.076], [-4.68, 7.463, 16.054], [0.149, 8.021, 16.032], [2.647, 6.928, 16.077], [-7.021, 5.793, 16.086], [-2.337, 9.121, 16.037], [-2.191, 6.355, 18.035], [0.3, 5.246, 18.057], [2.78, 4.14, 18.08], [-4.543, 4.683, 18.052], [-2.052, 3.569, 18.051], [0.434, 2.464, 18.081], [-4.683, 7.477, 18.064], [0.159, 8.029, 18.047], [2.65, 6.922, 18.082], [-7.023, 5.808, 18.086], [-2.333, 9.148, 18.05], [-1.448, 7.81, 19.014], [1.039, 6.7, 19.032], [3.526, 5.589, 19.054], [-3.795, 6.139, 19.019], [-1.31, 5.026, 19.022], [1.177, 3.918, 19.049], [-3.933, 8.929, 19.036], [-3.658, 3.353, 19.026], [-1.171, 2.246, 19.048], [-6.278, 7.259, 19.05], [-1.584, 10.597, 19.037], [-0.705, 9.259, 20.004], [1.778, 8.153, 20.012], [-0.287, 0.916, 20.026], [-3.048, 7.589, 19.984], [-0.571, 6.48, 19.988], [1.918, 5.374, 20.015], [-3.185, 10.38, 20.018], [-2.913, 4.81, 19.994], [-0.432, 3.705, 20.024], [-5.533, 8.714, 20.025], [-5.39, 5.923, 20.006], [-2.91, 4.791, 22.0], [-0.441, 3.676, 22.038], [-5.551, 8.721, 22.035], [-0.711, 9.281, 22.017], [1.76, 8.153, 22.024], [-0.292, 0.916, 22.026], [-5.386, 5.926, 22.01], [-0.55, 6.484, 21.986], [1.912, 5.358, 22.02], [-3.201, 10.389, 22.024], [-3.05, 7.613, 21.982]]}, "structure_relaxed_in_r2scan": {"lattice_angstrom": [[4.557, 6.128, 0.0], [-7.596, 6.128, 0.0], [1.862, 3.313, 37.75]], "species": ["O", "O", "O", "O", "O", "O", "O", "O", "O", "O", "O", "Co", "Co", "Co", "Co", "Co", "Co", "Co", "Co", "Co", "Co", "Co", "O", "O", "O", "O", "O", "O", "O", "O", "O", "O", "O", "Ga", "Ga", "Ga", "Ga", "O", "O", "O", "O", "Ga", "Ga", "Ga", "O", "O", "O", "O", "O", "O", "O", "O", "Ga", "Ga", "Ga", "Ga", "O", "O", "O", "O", "Ga", "Ga", "Ga", "Ga", "O", "O", "O", "O", "O", "O", "O", "O", "Ga", "Ga", "Ga", "Ga", "O", "O", "O", "O", "Ga", "Ga", "Ga", "Ga", "O", "O", "O", "O", "O", "O", "O", "O", "Ga", "Ga", "Ga", "Ga", "O", "O", "O", "O", "Ga", "Ga", "Ga", "Ga", "O", "O", "O", "O", "O", "O", "O", "O", "Ga", "Ga", "Ga", "Ga", "O", "O", "O", "O", "Ga", "Ga", "Ga", "Ga", "O", "O", "O", "O", "O", "O", "O", "O", "Ga", "Ga", "Ga", "Ga", "O", "O", "O", "O", "Ga", "Ga", "Ga", "Ga", "O", "O", "O", "O", "O", "O", "O", "O", "Ga", "Ga", "Ga", "Ga", "O", "O", "O", "O", "Ga", "Ga", "Ga", "Ga", "O", "O", "O", "O", "O", "O", "O", "O", "Ga", "Ga", "Ga", "O", "O", "O", "O", "Ga", "Ga", "Ga", "Ga", "O", "O", "O", "O", "O", "O", "O", "O", "O", "O", "O", "O", "Co", "Co", "Co", "Co", "Co", "Co", "Co", "Co", "Co", "Co", "Co", "O", "O", "O", "O", "O", "O", "O", "O", "O", "O", "O", "Pt", "Pt", "Pt", "Pt", "Pt", "Pt", "Pt", "Pt", "Pt", "Pt", "Pt", "O", "O", "O", "O", "O", "O", "O", "O", "O", "O", "O", "Co", "Co", "Co", "Co", "Co", "Co", "Co", "Co", "Co", "Co", "Co", "O", "O", "O", "O", "O", "O", "O", "O", "O", "O", "O", "Pt", "Pt", "Pt", "Pt", "Pt", "Pt", "Pt", "Pt", "Pt", "Pt", "Pt"], "cartesian_positions_angstrom": [[-4.904, 4.363, -13.773], [-2.372, 3.197, -13.763], [-2.679, 8.764, -13.734], [0.044, 2.066, -13.717], [-0.206, 7.613, -13.741], [2.402, 3.761, -13.713], [-5.079, 7.113, -13.711], [-0.128, 4.882, -13.701], [-2.566, 6.017, -13.707], [-2.875, 11.581, -13.688], [2.258, 6.48, -13.681], [0.564, 9.107, -12.868], [0.774, 3.543, -12.788], [-1.92, 10.271, -12.788], [-4.296, 8.539, -12.755], [-1.568, 1.83, -12.74], [-1.724, 4.676, -12.736], [-4.181, 5.79, -12.734], [-1.814, 7.447, -12.722], [-6.675, 6.882, -12.695], [0.657, 6.315, -12.692], [3.137, 5.182, -12.668], [1.383, 7.785, -11.866], [-0.958, 9.006, -11.859], [1.675, 2.279, -11.793], [-0.892, 3.351, -11.786], [-3.413, 7.232, -11.756], [-3.493, 9.954, -11.739], [-5.766, 5.568, -11.747], [-3.361, 4.403, -11.761], [1.526, 4.869, -11.673], [3.879, 6.614, -11.605], [-0.967, 6.166, -11.589], [0.004, 9.506, -10.199], [1.5, 3.326, -10.102], [-3.04, 9.352, -10.019], [-1.576, 3.247, -10.006], [-4.569, 8.426, -9.651], [-0.009, 2.299, -9.665], [-1.528, 8.42, -9.62], [-3.123, 2.524, -9.571], [-1.171, 6.588, -9.55], [-0.301, 0.484, -9.488], [-4.579, 6.685, -9.121], [-3.041, 10.905, -9.007], [-4.673, 4.825, -8.987], [-1.498, 4.801, -8.984], [1.52, 4.53, -8.738], [-3.035, 6.725, -8.063], [-6.144, 6.767, -8.076], [3.095, 6.717, -8.047], [-0.062, 6.724, -8.06], [0.07, 4.906, -7.439], [2.953, 4.889, -7.438], [-1.556, 11.014, -7.388], [-2.983, 4.871, -7.357], [-1.515, 9.124, -7.086], [-4.54, 9.08, -7.054], [-0.046, 3.0, -7.035], [-3.028, 3.003, -7.011], [0.014, 8.093, -6.84], [-1.534, 1.94, -6.796], [1.482, 2.038, -6.779], [-3.011, 8.112, -6.759], [-3.067, 11.292, -6.281], [-4.561, 5.215, -6.285], [1.52, 5.26, -6.227], [-1.491, 5.219, -6.262], [-0.005, 7.648, -5.046], [-1.52, 1.482, -5.02], [-3.033, 7.6, -5.017], [-6.078, 7.615, -5.033], [-3.038, 10.878, -4.484], [-4.557, 4.751, -4.484], [1.519, 4.751, -4.484], [-1.519, 4.751, -4.484], [0.0, 3.757, -4.196], [-4.557, 9.885, -4.196], [-3.038, 3.757, -4.196], [-1.519, 9.885, -4.196], [0.0, 1.848, -3.866], [-4.557, 7.976, -3.866], [1.519, 7.976, -3.866], [-1.519, 7.976, -3.866], [-3.038, 12.213, -3.178], [-4.557, 6.085, -3.178], [1.519, 6.085, -3.178], [-1.519, 6.085, -3.178], [0.0, 8.141, -2.462], [-1.519, 2.013, -2.462], [-3.038, 8.141, -2.462], [-6.076, 8.141, -2.462], [0.0, 6.251, -1.775], [3.038, 6.251, -1.775], [-3.038, 6.251, -1.775], [-6.076, 6.251, -1.775], [0.0, 4.341, -1.445], [3.038, 4.341, -1.445], [-3.038, 4.341, -1.445], [-1.519, 10.469, -1.445], [0.0, 9.476, -1.156], [-1.519, 3.348, -1.156], [-3.038, 9.476, -1.156], [1.519, 3.348, -1.156], [0.0, 0.476, -0.616], [-4.557, 6.604, -0.616], [1.519, 6.604, -0.616], [-1.519, 6.604, -0.616], [0.0, 9.008, 0.616], [-1.519, 2.88, 0.616], [-3.038, 9.008, 0.616], [1.519, 2.88, 0.616], [0.0, 0.008, 1.156], [-4.557, 6.136, 1.156], [1.519, 6.136, 1.156], [-1.519, 6.136, 1.156], [0.0, 5.143, 1.445], [3.038, 5.143, 1.445], [-3.038, 5.143, 1.445], [-6.076, 5.143, 1.445], [0.0, 3.233, 1.775], [-4.557, 9.361, 1.775], [-3.038, 3.233, 1.775], [-1.519, 9.361, 1.775], [0.0, 1.343, 2.462], [-4.557, 7.471, 2.462], [1.519, 7.471, 2.462], [-1.519, 7.471, 2.462], [0.0, 9.527, 3.178], [-1.519, 3.399, 3.178], [-3.038, 9.527, 3.178], [1.519, 3.399, 3.178], [0.0, 7.636, 3.866], [-1.519, 1.509, 3.866], [-3.038, 7.636, 3.866], [-6.076, 7.636, 3.866], [0.0, 5.727, 4.196], [3.038, 5.727, 4.196], [-3.038, 5.727, 4.196], [-6.076, 5.727, 4.196], [-4.557, 4.734, 4.484], [-1.519, 4.734, 4.484], [-3.038, 10.861, 4.484], [1.519, 4.734, 4.484], [-0.0, 1.858, 4.983], [-4.564, 7.999, 5.038], [1.526, 7.978, 5.016], [-1.521, 7.995, 5.008], [-4.534, 4.242, 6.246], [-1.546, 4.314, 6.25], [-3.062, 10.49, 6.327], [1.528, 4.277, 6.265], [-0.009, 1.276, 6.696], [-4.564, 7.466, 6.793], [-1.507, 7.499, 6.777], [1.514, 7.545, 6.801], [0.014, 6.518, 7.036], [-6.081, 6.487, 7.076], [-3.035, 6.535, 7.093], [3.021, 6.511, 7.117], [-0.038, 4.645, 7.358], [2.996, 4.636, 7.463], [-1.416, 10.713, 7.466], [-3.082, 4.594, 7.508], [0.018, 2.703, 7.871], [-1.626, 8.885, 7.969], [-2.92, 2.722, 8.058], [-4.619, 8.788, 8.201], [-4.553, 4.913, 8.804], [-1.601, 4.769, 8.83], [1.575, 4.746, 8.894], [-3.087, 10.749, 9.17], [-2.946, 8.872, 9.226], [-1.48, 2.766, 9.224], [1.318, 2.786, 9.315], [-0.119, 7.047, 9.74], [2.994, 7.064, 9.83], [-6.13, 7.025, 9.81], [-2.991, 7.168, 9.89], [1.396, 6.243, 10.117], [-4.536, 6.143, 10.143], [-1.494, 6.042, 10.206], [-3.11, 12.215, 10.352], [-0.117, 3.193, 10.349], [-1.361, 5.198, 11.985], [-3.936, 6.165, 12.023], [3.652, 5.711, 12.077], [-1.602, 10.719, 12.088], [-3.938, 9.032, 12.092], [1.101, 6.723, 12.084], [-3.65, 3.432, 12.084], [-1.463, 7.892, 12.1], [1.231, 4.029, 12.176], [-1.149, 2.334, 12.245], [-6.307, 7.362, 12.245], [-0.702, 9.347, 13.024], [-2.96, 4.886, 13.029], [-3.064, 7.701, 13.031], [-0.414, 3.818, 13.061], [-3.169, 10.462, 13.082], [-0.574, 6.591, 13.047], [1.784, 8.263, 13.057], [-5.519, 8.825, 13.105], [1.945, 5.451, 13.12], [-5.442, 5.998, 13.124], [-0.27, 1.049, 13.158], [-2.183, 6.358, 14.021], [-2.049, 3.61, 14.042], [-2.319, 9.113, 14.043], [0.332, 5.27, 14.054], [0.168, 8.018, 14.04], [-4.52, 4.657, 14.053], [-4.653, 7.457, 14.076], [2.835, 4.134, 14.092], [0.447, 2.524, 14.108], [2.661, 6.928, 14.09], [-7.014, 5.79, 14.118], [-2.18, 6.363, 16.022], [0.318, 5.259, 16.05], [2.804, 4.141, 16.075], [-4.528, 4.68, 16.044], [-2.049, 3.59, 16.041], [0.44, 2.491, 16.085], [-4.668, 7.476, 16.059], [0.163, 8.032, 16.035], [2.657, 6.933, 16.072], [-7.01, 5.806, 16.088], [-2.327, 9.135, 16.041], [-2.185, 6.365, 18.043], [0.304, 5.254, 18.064], [2.784, 4.146, 18.084], [-4.537, 4.694, 18.058], [-2.047, 3.58, 18.06], [0.438, 2.473, 18.091], [-4.677, 7.487, 18.072], [0.164, 8.04, 18.053], [2.652, 6.93, 18.082], [-7.018, 5.817, 18.09], [-2.328, 9.158, 18.058], [-1.445, 7.822, 19.026], [1.042, 6.712, 19.042], [3.529, 5.599, 19.06], [-3.79, 6.151, 19.031], [-1.307, 5.038, 19.034], [1.18, 3.929, 19.06], [-3.929, 8.94, 19.047], [-3.654, 3.366, 19.038], [-1.169, 2.256, 19.058], [-6.275, 7.27, 19.06], [-1.58, 10.608, 19.046], [-0.701, 9.272, 20.022], [1.78, 8.165, 20.03], [-0.286, 0.926, 20.04], [-3.044, 7.602, 20.003], [-0.568, 6.492, 20.006], [1.921, 5.385, 20.032], [-3.182, 10.392, 20.033], [-2.909, 4.822, 20.012], [-0.43, 3.715, 20.041], [-5.53, 8.725, 20.042], [-5.389, 5.934, 20.023], [-2.906, 4.814, 22.017], [-0.435, 3.697, 22.05], [-5.545, 8.741, 22.049], [-0.703, 9.301, 22.031], [1.762, 8.173, 22.04], [-0.29, 0.937, 22.041], [-5.386, 5.942, 22.025], [-0.547, 6.505, 22.004], [1.918, 5.38, 22.037], [-3.195, 10.41, 22.037], [-3.049, 7.635, 22.0]]}}, {"contact_face": "(0001)", "contact_strains_percent": [2.4, -4.1], "area_angstrom2": 74.5, "formula": "Co33Ga63O156Pt22", "electron_barrier_eV": 1.27, "hole_barrier_eV": 2.92, "interface_energy_J_per_m2": 0.76, "rough_electron_barriers_at_the_semiconductors_upper_and_lower_faces_from_the_field_in_its_middle_eV": [0.98, 1.55], "k_mesh": [4, 4, 1], "largest_force_eV_per_angstrom": 0.023, "relaxation_settled": true, "thickest_mixed_layer_angstrom": 0.0, "contact_atoms": 121, "contact_atoms_over_3.6_angstrom_from_the_semiconductors": 79, "structure_from_the_learned_potential": {"lattice_angstrom": [[4.557, 6.128, 0.0], [-7.596, 6.128, 0.0], [-1.377, 2.607, 37.966]], "species": ["O", "O", "O", "O", "O", "O", "O", "O", "O", "O", "O", "Co", "Co", "Co", "Co", "Co", "Co", "Co", "Co", "Co", "Co", "Co", "O", "O", "O", "O", "O", "O", "O", "O", "O", "O", "O", "Ga", "Ga", "Ga", "Ga", "O", "O", "O", "O", "Ga", "Ga", "Ga", "O", "O", "O", "O", "O", "O", "O", "O", "Ga", "Ga", "Ga", "Ga", "O", "O", "O", "O", "Ga", "Ga", "Ga", "Ga", "O", "O", "O", "O", "O", "O", "O", "O", "Ga", "Ga", "Ga", "Ga", "O", "O", "O", "O", "Ga", "Ga", "Ga", "Ga", "O", "O", "O", "O", "O", "O", "O", "O", "Ga", "Ga", "Ga", "Ga", "O", "O", "O", "O", "Ga", "Ga", "Ga", "Ga", "O", "O", "O", "O", "O", "O", "O", "O", "Ga", "Ga", "Ga", "Ga", "O", "O", "O", "O", "Ga", "Ga", "Ga", "Ga", "O", "O", "O", "O", "O", "O", "O", "O", "Ga", "Ga", "Ga", "Ga", "O", "O", "O", "O", "Ga", "Ga", "Ga", "Ga", "O", "O", "O", "O", "O", "O", "O", "O", "Ga", "Ga", "Ga", "Ga", "O", "O", "O", "O", "Ga", "Ga", "Ga", "Ga", "O", "O", "O", "O", "O", "O", "O", "O", "Ga", "Ga", "Ga", "Ga", "O", "O", "O", "O", "Ga", "Ga", "Ga", "O", "O", "Ga", "O", "O", "O", "O", "O", "O", "O", "O", "O", "O", "O", "Co", "Co", "Co", "Co", "Co", "Co", "Co", "Co", "Co", "Co", "Co", "O", "O", "O", "O", "O", "O", "O", "O", "O", "O", "O", "Pt", "Pt", "Pt", "Pt", "Pt", "Pt", "Pt", "Pt", "Pt", "Pt", "Pt", "O", "O", "O", "O", "O", "O", "O", "O", "O", "O", "O", "Co", "Co", "Co", "Co", "Co", "Co", "Co", "Co", "Co", "Co", "Co", "O", "O", "O", "O", "O", "O", "O", "O", "O", "O", "O", "Pt", "Pt", "Pt", "Pt", "Pt", "Pt", "Pt", "Pt", "Pt", "Pt", "Pt"], "cartesian_positions_angstrom": [[2.046, 2.875, -13.796], [-0.43, 4.038, -13.758], [-2.748, 2.332, -13.724], [1.964, 5.737, -13.736], [-3.189, 10.706, -13.714], [-0.272, 1.193, -13.721], [-0.745, 9.567, -13.684], [-3.067, 7.826, -13.684], [-2.89, 5.088, -13.668], [-0.574, 6.797, -13.666], [-5.378, 6.175, -13.658], [1.197, 4.278, -12.849], [-3.977, 9.207, -12.808], [-1.14, 2.537, -12.79], [-3.662, 3.633, -12.762], [-6.249, 7.561, -12.763], [1.06, 7.019, -12.716], [-1.481, 8.1, -12.692], [-1.274, 5.342, -12.692], [-1.609, 10.898, -12.676], [3.534, 5.905, -12.701], [-3.786, 6.396, -12.655], [-4.68, 7.763, -11.863], [0.553, 2.872, -11.876], [0.112, 8.368, -11.776], [-2.435, 9.469, -11.77], [-1.999, 3.848, -11.75], [0.344, 5.551, -11.761], [2.677, 7.227, -11.762], [2.736, 4.39, -11.765], [-4.571, 4.818, -11.635], [-2.157, 6.615, -11.588], [-7.016, 6.168, -11.592], [1.519, 3.377, -10.214], [-0.04, 9.494, -10.114], [-1.531, 3.236, -10.038], [-3.111, 9.373, -9.998], [1.491, 8.44, -9.678], [-1.535, 8.457, -9.634], [-0.018, 2.295, -9.64], [-4.658, 8.622, -9.598], [-7.262, 6.589, -9.548], [-1.772, 6.627, -9.458], [1.497, 6.696, -9.128], [-1.506, 4.775, -9.01], [-3.047, 10.929, -8.991], [1.407, 4.828, -9.004], [-4.556, 4.541, -8.726], [-0.076, 6.767, -8.089], [3.044, 6.73, -8.076], [-2.974, 6.718, -8.045], [-6.147, 6.717, -8.061], [-3.122, 4.886, -7.434], [-6.005, 4.902, -7.428], [-0.036, 4.87, -7.391], [3.092, 4.868, -7.364], [0.007, 2.983, -7.094], [-3.019, 2.941, -7.069], [-4.545, 9.122, -7.03], [-1.563, 9.127, -7.019], [-6.06, 8.084, -6.837], [-3.049, 8.064, -6.788], [-0.035, 8.161, -6.772], [-1.491, 1.977, -6.755], [-3.014, 11.355, -6.264], [-4.554, 5.268, -6.224], [1.516, 5.22, -6.294], [-1.546, 5.166, -6.285], [-0.0, 7.598, -5.033], [-1.514, 1.458, -5.016], [-3.04, 7.597, -5.017], [-6.08, 7.638, -5.045], [-3.038, 10.878, -4.484], [-4.557, 4.751, -4.484], [1.519, 4.751, -4.484], [-1.519, 4.751, -4.484], [0.0, 3.757, -4.196], [-4.557, 9.885, -4.196], [-3.038, 3.757, -4.196], [-1.519, 9.885, -4.196], [0.0, 1.848, -3.866], [-4.557, 7.976, -3.866], [1.519, 7.976, -3.866], [-1.519, 7.976, -3.866], [-3.038, 12.213, -3.178], [-4.557, 6.085, -3.178], [1.519, 6.085, -3.178], [-1.519, 6.085, -3.178], [0.0, 8.141, -2.462], [-1.519, 2.013, -2.462], [-3.038, 8.141, -2.462], [-6.076, 8.141, -2.462], [0.0, 6.251, -1.775], [3.038, 6.251, -1.775], [-3.038, 6.251, -1.775], [-6.076, 6.251, -1.775], [0.0, 4.341, -1.445], [3.038, 4.341, -1.445], [-3.038, 4.341, -1.445], [-1.519, 10.469, -1.445], [0.0, 9.476, -1.156], [-1.519, 3.348, -1.156], [-3.038, 9.476, -1.156], [1.519, 3.348, -1.156], [0.0, 0.476, -0.616], [-4.557, 6.604, -0.616], [1.519, 6.604, -0.616], [-1.519, 6.604, -0.616], [0.0, 9.008, 0.616], [-1.519, 2.88, 0.616], [-3.038, 9.008, 0.616], [1.519, 2.88, 0.616], [0.0, 0.008, 1.156], [-4.557, 6.136, 1.156], [1.519, 6.136, 1.156], [-1.519, 6.136, 1.156], [0.0, 5.143, 1.445], [3.038, 5.143, 1.445], [-3.038, 5.143, 1.445], [-6.076, 5.143, 1.445], [0.0, 3.233, 1.775], [-4.557, 9.361, 1.775], [-3.038, 3.233, 1.775], [-1.519, 9.361, 1.775], [0.0, 1.343, 2.462], [-4.557, 7.471, 2.462], [1.519, 7.471, 2.462], [-1.519, 7.471, 2.462], [0.0, 9.527, 3.178], [-1.519, 3.399, 3.178], [-3.038, 9.527, 3.178], [1.519, 3.399, 3.178], [0.0, 7.636, 3.866], [-1.519, 1.509, 3.866], [-3.038, 7.636, 3.866], [-6.076, 7.636, 3.866], [0.0, 5.727, 4.196], [3.038, 5.727, 4.196], [-3.038, 5.727, 4.196], [-6.076, 5.727, 4.196], [-4.557, 4.734, 4.484], [-1.519, 4.734, 4.484], [-3.038, 10.861, 4.484], [1.519, 4.734, 4.484], [0.005, 1.895, 5.014], [-4.561, 8.025, 5.002], [1.525, 8.001, 5.042], [-1.524, 8.001, 5.026], [-4.548, 4.253, 6.284], [-1.547, 4.364, 6.307], [-3.007, 10.468, 6.31], [1.498, 4.398, 6.285], [-1.56, 7.45, 6.743], [-4.587, 7.52, 6.738], [0.042, 1.38, 6.75], [1.563, 7.474, 6.773], [3.092, 6.554, 7.137], [-6.063, 6.528, 7.12], [-3.092, 6.559, 7.152], [-0.001, 6.607, 7.192], [3.029, 4.667, 7.424], [-0.012, 4.686, 7.446], [-1.484, 10.792, 7.506], [-3.08, 4.68, 7.514], [-4.599, 8.909, 7.931], [0.055, 2.767, 7.977], [-1.608, 8.769, 8.097], [-2.917, 2.611, 8.197], [-4.561, 4.539, 8.866], [-1.618, 4.815, 8.884], [1.572, 4.912, 8.908], [-2.968, 10.831, 9.008], [-0.017, 8.84, 9.148], [-3.194, 8.906, 9.242], [-1.327, 2.815, 9.353], [1.419, 2.96, 9.557], [-6.104, 7.021, 9.893], [3.102, 7.109, 9.916], [-0.032, 7.167, 9.954], [-2.9, 7.153, 9.995], [1.543, 6.229, 10.303], [-3.005, 12.172, 10.364], [-1.498, 5.994, 10.372], [-4.582, 9.038, 10.457], [-0.072, 3.474, 10.455], [-4.557, 7.19, 10.944], [-1.018, 5.302, 12.149], [4.048, 5.734, 12.217], [1.483, 6.752, 12.201], [-3.278, 3.507, 12.287], [-3.503, 6.318, 12.382], [-1.188, 10.752, 12.382], [-1.073, 7.995, 12.369], [1.604, 4.089, 12.375], [-0.754, 2.374, 12.4], [-5.791, 7.406, 12.473], [-3.493, 9.042, 12.531], [-1.685, 3.715, 13.227], [0.564, 8.167, 13.237], [0.69, 5.395, 13.253], [3.088, 7.06, 13.26], [-4.146, 4.805, 13.309], [-4.404, 10.399, 13.32], [-1.801, 6.554, 13.316], [0.832, 2.641, 13.321], [-1.901, 9.294, 13.365], [-6.58, 5.936, 13.364], [-4.25, 7.641, 13.506], [-2.369, 2.255, 14.224], [-0.079, 3.98, 14.241], [-0.19, 6.725, 14.246], [2.269, 5.619, 14.256], [-2.528, 5.058, 14.264], [-0.255, 9.476, 14.289], [0.093, 1.159, 14.304], [-2.796, 10.646, 14.334], [-5.153, 9.011, 14.362], [-5.016, 6.128, 14.38], [-2.62, 7.84, 14.389], [-2.801, 10.628, 16.32], [0.096, 1.157, 16.297], [-2.369, 2.27, 16.244], [-0.291, 9.496, 16.29], [-5.146, 8.975, 16.338], [-0.05, 3.952, 16.254], [-2.532, 5.054, 16.267], [-5.026, 6.145, 16.346], [2.29, 5.614, 16.264], [-0.184, 6.728, 16.255], [-2.651, 7.839, 16.35], [-2.802, 10.615, 18.33], [0.108, 1.15, 18.31], [-2.375, 2.277, 18.264], [-0.317, 9.516, 18.3], [-5.142, 8.942, 18.335], [-0.031, 3.939, 18.274], [-2.531, 5.064, 18.283], [-5.017, 6.167, 18.342], [2.316, 5.608, 18.281], [-0.176, 6.737, 18.269], [-2.669, 7.843, 18.34], [-3.546, 9.169, 19.312], [3.911, 5.828, 19.283], [1.433, 6.95, 19.242], [-1.053, 8.059, 19.275], [-5.896, 7.497, 19.307], [-0.779, 2.491, 19.262], [-3.262, 3.605, 19.255], [-1.199, 10.838, 19.298], [1.566, 4.16, 19.27], [-0.917, 5.277, 19.241], [-3.406, 6.384, 19.29], [-4.288, 7.71, 20.283], [-4.436, 10.511, 20.267], [0.684, 5.505, 20.207], [-1.788, 6.601, 20.233], [-6.644, 6.04, 20.276], [3.027, 7.17, 20.236], [0.56, 8.279, 20.228], [-1.932, 9.382, 20.277], [0.815, 2.715, 20.265], [-1.656, 3.831, 20.227], [-4.143, 4.926, 20.251], [-6.658, 6.036, 22.278], [0.826, 2.684, 22.281], [-1.654, 3.818, 22.239], [-4.142, 4.936, 22.251], [-4.443, 10.471, 22.275], [0.68, 5.488, 22.201], [-1.798, 6.619, 22.229], [-4.284, 7.706, 22.292], [3.031, 7.171, 22.252], [0.569, 8.307, 22.232], [-1.941, 9.39, 22.285]]}, "structure_relaxed_in_r2scan": {"lattice_angstrom": [[4.557, 6.128, 0.0], [-7.596, 6.128, 0.0], [-1.371, 2.569, 37.971]], "species": ["O", "O", "O", "O", "O", "O", "O", "O", "O", "O", "O", "Co", "Co", "Co", "Co", "Co", "Co", "Co", "Co", "Co", "Co", "Co", "O", "O", "O", "O", "O", "O", "O", "O", "O", "O", "O", "Ga", "Ga", "Ga", "Ga", "O", "O", "O", "O", "Ga", "Ga", "Ga", "O", "O", "O", "O", "O", "O", "O", "O", "Ga", "Ga", "Ga", "Ga", "O", "O", "O", "O", "Ga", "Ga", "Ga", "Ga", "O", "O", "O", "O", "O", "O", "O", "O", "Ga", "Ga", "Ga", "Ga", "O", "O", "O", "O", "Ga", "Ga", "Ga", "Ga", "O", "O", "O", "O", "O", "O", "O", "O", "Ga", "Ga", "Ga", "Ga", "O", "O", "O", "O", "Ga", "Ga", "Ga", "Ga", "O", "O", "O", "O", "O", "O", "O", "O", "Ga", "Ga", "Ga", "Ga", "O", "O", "O", "O", "Ga", "Ga", "Ga", "Ga", "O", "O", "O", "O", "O", "O", "O", "O", "Ga", "Ga", "Ga", "Ga", "O", "O", "O", "O", "Ga", "Ga", "Ga", "Ga", "O", "O", "O", "O", "O", "O", "O", "O", "Ga", "Ga", "Ga", "Ga", "O", "O", "O", "O", "Ga", "Ga", "Ga", "Ga", "O", "O", "O", "O", "O", "O", "O", "O", "Ga", "Ga", "Ga", "Ga", "O", "O", "O", "O", "Ga", "Ga", "Ga", "O", "O", "Ga", "O", "O", "O", "O", "O", "O", "O", "O", "O", "O", "O", "Co", "Co", "Co", "Co", "Co", "Co", "Co", "Co", "Co", "Co", "Co", "O", "O", "O", "O", "O", "O", "O", "O", "O", "O", "O", "Pt", "Pt", "Pt", "Pt", "Pt", "Pt", "Pt", "Pt", "Pt", "Pt", "Pt", "O", "O", "O", "O", "O", "O", "O", "O", "O", "O", "O", "Co", "Co", "Co", "Co", "Co", "Co", "Co", "Co", "Co", "Co", "Co", "O", "O", "O", "O", "O", "O", "O", "O", "O", "O", "O", "Pt", "Pt", "Pt", "Pt", "Pt", "Pt", "Pt", "Pt", "Pt", "Pt", "Pt"], "cartesian_positions_angstrom": [[2.052, 2.88, -13.789], [-0.433, 4.043, -13.753], [-2.75, 2.34, -13.72], [1.966, 5.743, -13.734], [-3.185, 10.72, -13.707], [-0.277, 1.203, -13.715], [-0.744, 9.577, -13.688], [-3.063, 7.84, -13.686], [-2.893, 5.101, -13.664], [-0.571, 6.805, -13.673], [-5.375, 6.19, -13.663], [1.197, 4.279, -12.845], [-3.973, 9.213, -12.8], [-1.143, 2.543, -12.781], [-3.662, 3.641, -12.754], [-6.245, 7.57, -12.759], [1.062, 7.022, -12.716], [-1.475, 8.106, -12.693], [-1.272, 5.348, -12.691], [-1.604, 10.906, -12.674], [3.531, 5.912, -12.696], [-3.79, 6.411, -12.654], [-4.684, 7.771, -11.836], [0.555, 2.884, -11.858], [0.112, 8.374, -11.769], [-2.43, 9.47, -11.76], [-1.997, 3.852, -11.735], [0.345, 5.557, -11.756], [2.67, 7.228, -11.748], [2.732, 4.387, -11.755], [-4.57, 4.823, -11.628], [-2.152, 6.623, -11.58], [-7.009, 6.178, -11.579], [1.536, 3.37, -10.208], [-0.036, 9.477, -10.1], [-1.516, 3.226, -10.025], [-3.102, 9.374, -9.982], [1.501, 8.44, -9.663], [-1.532, 8.45, -9.612], [-0.003, 2.285, -9.618], [-4.646, 8.65, -9.536], [-7.205, 6.588, -9.577], [-1.792, 6.622, -9.475], [1.503, 6.692, -9.14], [-1.511, 4.774, -8.996], [-3.022, 10.942, -8.979], [1.409, 4.826, -8.992], [-4.558, 4.533, -8.714], [-0.064, 6.77, -8.082], [3.023, 6.73, -8.05], [-2.97, 6.718, -8.039], [-6.136, 6.724, -8.055], [-3.122, 4.892, -7.435], [-6.005, 4.911, -7.43], [-0.035, 4.883, -7.399], [3.092, 4.88, -7.365], [0.005, 2.996, -7.075], [-3.02, 2.957, -7.042], [-4.543, 9.139, -6.988], [-1.564, 9.136, -7.0], [-6.059, 8.098, -6.843], [-3.051, 8.07, -6.793], [-0.035, 8.166, -6.782], [-1.493, 1.984, -6.759], [-3.014, 11.357, -6.256], [-4.554, 5.275, -6.217], [1.512, 5.214, -6.281], [-1.542, 5.168, -6.277], [-0.001, 7.616, -5.028], [-1.514, 1.475, -5.009], [-3.038, 7.608, -5.011], [-6.081, 7.651, -5.04], [-3.038, 10.878, -4.484], [-4.557, 4.751, -4.484], [1.519, 4.751, -4.484], [-1.519, 4.751, -4.484], [0.0, 3.757, -4.196], [-4.557, 9.885, -4.196], [-3.038, 3.757, -4.196], [-1.519, 9.885, -4.196], [0.0, 1.848, -3.866], [-4.557, 7.976, -3.866], [1.519, 7.976, -3.866], [-1.519, 7.976, -3.866], [-3.038, 12.213, -3.178], [-4.557, 6.085, -3.178], [1.519, 6.085, -3.178], [-1.519, 6.085, -3.178], [0.0, 8.141, -2.462], [-1.519, 2.013, -2.462], [-3.038, 8.141, -2.462], [-6.076, 8.141, -2.462], [0.0, 6.251, -1.775], [3.038, 6.251, -1.775], [-3.038, 6.251, -1.775], [-6.076, 6.251, -1.775], [0.0, 4.341, -1.445], [3.038, 4.341, -1.445], [-3.038, 4.341, -1.445], [-1.519, 10.469, -1.445], [0.0, 9.476, -1.156], [-1.519, 3.348, -1.156], [-3.038, 9.476, -1.156], [1.519, 3.348, -1.156], [0.0, 0.476, -0.616], [-4.557, 6.604, -0.616], [1.519, 6.604, -0.616], [-1.519, 6.604, -0.616], [0.0, 9.008, 0.616], [-1.519, 2.88, 0.616], [-3.038, 9.008, 0.616], [1.519, 2.88, 0.616], [0.0, 0.008, 1.156], [-4.557, 6.136, 1.156], [1.519, 6.136, 1.156], [-1.519, 6.136, 1.156], [0.0, 5.143, 1.445], [3.038, 5.143, 1.445], [-3.038, 5.143, 1.445], [-6.076, 5.143, 1.445], [0.0, 3.233, 1.775], [-4.557, 9.361, 1.775], [-3.038, 3.233, 1.775], [-1.519, 9.361, 1.775], [0.0, 1.343, 2.462], [-4.557, 7.471, 2.462], [1.519, 7.471, 2.462], [-1.519, 7.471, 2.462], [0.0, 9.527, 3.178], [-1.519, 3.399, 3.178], [-3.038, 9.527, 3.178], [1.519, 3.399, 3.178], [0.0, 7.636, 3.866], [-1.519, 1.509, 3.866], [-3.038, 7.636, 3.866], [-6.076, 7.636, 3.866], [0.0, 5.727, 4.196], [3.038, 5.727, 4.196], [-3.038, 5.727, 4.196], [-6.076, 5.727, 4.196], [-4.557, 4.734, 4.484], [-1.519, 4.734, 4.484], [-3.038, 10.861, 4.484], [1.519, 4.734, 4.484], [0.006, 1.876, 5.005], [-4.561, 8.008, 4.991], [1.525, 7.986, 5.032], [-1.524, 7.987, 5.017], [-4.548, 4.252, 6.273], [-1.543, 4.346, 6.291], [-3.007, 10.472, 6.297], [1.497, 4.386, 6.274], [-1.561, 7.448, 6.747], [-4.585, 7.51, 6.739], [0.044, 1.374, 6.755], [1.562, 7.469, 6.776], [3.091, 6.543, 7.101], [-6.062, 6.516, 7.094], [-3.09, 6.538, 7.105], [-0.001, 6.59, 7.148], [3.026, 4.661, 7.431], [-0.013, 4.679, 7.456], [-1.488, 10.783, 7.513], [-3.076, 4.669, 7.516], [-4.575, 8.905, 7.907], [0.049, 2.759, 7.973], [-1.599, 8.766, 8.088], [-2.925, 2.612, 8.185], [-4.563, 4.533, 8.858], [-1.619, 4.823, 8.854], [1.577, 4.912, 8.881], [-2.971, 10.829, 8.989], [-0.017, 8.834, 9.163], [-3.196, 8.9, 9.239], [-1.332, 2.802, 9.358], [1.401, 2.963, 9.573], [-6.123, 7.032, 9.874], [3.095, 7.102, 9.896], [-0.027, 7.156, 9.934], [-2.908, 7.146, 9.959], [1.542, 6.217, 10.32], [-3.009, 12.173, 10.372], [-1.502, 5.998, 10.373], [-4.593, 9.029, 10.436], [-0.088, 3.525, 10.433], [-4.565, 7.182, 10.93], [-1.024, 5.308, 12.144], [4.029, 5.737, 12.208], [1.474, 6.76, 12.201], [-3.282, 3.508, 12.272], [-3.507, 6.323, 12.356], [-1.195, 10.762, 12.365], [-1.079, 8.007, 12.354], [1.602, 4.096, 12.354], [-0.764, 2.368, 12.382], [-5.798, 7.415, 12.452], [-3.49, 9.053, 12.511], [-1.692, 3.714, 13.224], [0.555, 8.177, 13.236], [0.691, 5.395, 13.256], [3.082, 7.069, 13.267], [-4.15, 4.812, 13.303], [-4.41, 10.4, 13.315], [-1.802, 6.562, 13.308], [0.826, 2.648, 13.316], [-1.907, 9.304, 13.364], [-6.587, 5.945, 13.356], [-4.254, 7.65, 13.49], [-2.375, 2.259, 14.235], [-0.084, 3.979, 14.244], [-0.193, 6.729, 14.245], [2.268, 5.617, 14.261], [-2.533, 5.064, 14.261], [-0.26, 9.484, 14.29], [0.088, 1.168, 14.302], [-2.806, 10.653, 14.329], [-5.158, 9.015, 14.356], [-5.023, 6.133, 14.369], [-2.625, 7.844, 14.378], [-2.8, 10.631, 16.313], [0.093, 1.157, 16.292], [-2.373, 2.267, 16.245], [-0.29, 9.499, 16.285], [-5.145, 8.972, 16.329], [-0.05, 3.946, 16.253], [-2.532, 5.053, 16.262], [-5.028, 6.148, 16.335], [2.291, 5.608, 16.263], [-0.185, 6.726, 16.252], [-2.653, 7.838, 16.339], [-2.802, 10.61, 18.326], [0.106, 1.143, 18.308], [-2.377, 2.267, 18.268], [-0.316, 9.508, 18.299], [-5.144, 8.935, 18.332], [-0.033, 3.928, 18.275], [-2.529, 5.052, 18.283], [-5.017, 6.16, 18.337], [2.316, 5.6, 18.282], [-0.175, 6.724, 18.269], [-2.668, 7.835, 18.335], [-3.544, 9.159, 19.31], [3.912, 5.818, 19.286], [1.433, 6.937, 19.249], [-1.053, 8.048, 19.275], [-5.894, 7.488, 19.306], [-0.779, 2.479, 19.268], [-3.262, 3.593, 19.261], [-1.197, 10.829, 19.297], [1.567, 4.149, 19.273], [-0.916, 5.265, 19.248], [-3.405, 6.374, 19.29], [-4.288, 7.699, 20.29], [-4.434, 10.498, 20.274], [0.686, 5.49, 20.219], [-1.788, 6.589, 20.241], [-6.642, 6.029, 20.281], [3.028, 7.156, 20.25], [0.558, 8.264, 20.238], [-1.931, 9.371, 20.28], [0.816, 2.701, 20.274], [-1.656, 3.816, 20.24], [-4.142, 4.914, 20.259], [-6.652, 6.02, 22.282], [0.83, 2.668, 22.285], [-1.654, 3.798, 22.249], [-4.134, 4.916, 22.258], [-4.434, 10.455, 22.279], [0.688, 5.467, 22.214], [-1.796, 6.599, 22.237], [-4.283, 7.687, 22.296], [3.039, 7.154, 22.261], [0.572, 8.283, 22.241], [-1.938, 9.372, 22.285]]}}, {"contact_face": "(0001)", "contact_strains_percent": [4.8, -6.3], "area_angstrom2": 74.5, "formula": "Co33Ga62O154Pt22", "electron_barrier_eV": 1.32, "hole_barrier_eV": 2.87, "interface_energy_J_per_m2": 0.52, "k_mesh": [4, 4, 1], "largest_force_eV_per_angstrom": 0.02, "relaxation_settled": true, "thickest_mixed_layer_angstrom": 0.0, "contact_atoms": 121, "contact_atoms_over_3.6_angstrom_from_the_semiconductors": 77, "structure_from_the_learned_potential": {"lattice_angstrom": [[4.557, 6.128, 0.0], [-7.596, 6.128, 0.0], [-1.216, 1.754, 37.364]], "species": ["O", "O", "O", "O", "O", "O", "O", "O", "O", "O", "O", "Co", "Co", "Co", "Co", "Co", "Co", "Co", "Co", "Co", "Co", "Co", "O", "O", "O", "O", "O", "O", "O", "O", "O", "O", "O", "Ga", "Ga", "Ga", "Ga", "O", "O", "O", "O", "Ga", "Ga", "Ga", "O", "O", "O", "O", "O", "O", "O", "O", "Ga", "Ga", "Ga", "Ga", "O", "O", "O", "O", "Ga", "Ga", "Ga", "Ga", "O", "O", "O", "O", "O", "O", "O", "O", "Ga", "Ga", "Ga", "Ga", "O", "O", "O", "O", "Ga", "Ga", "Ga", "Ga", "O", "O", "O", "O", "O", "O", "O", "O", "Ga", "Ga", "Ga", "Ga", "O", "O", "O", "O", "Ga", "Ga", "Ga", "Ga", "O", "O", "O", "O", "O", "O", "O", "O", "Ga", "Ga", "Ga", "Ga", "O", "O", "O", "O", "Ga", "Ga", "Ga", "Ga", "O", "O", "O", "O", "O", "O", "O", "O", "Ga", "Ga", "Ga", "Ga", "O", "O", "O", "O", "Ga", "Ga", "Ga", "Ga", "O", "O", "O", "O", "O", "O", "O", "O", "Ga", "Ga", "Ga", "Ga", "O", "O", "O", "O", "Ga", "Ga", "Ga", "Ga", "O", "O", "O", "O", "O", "O", "O", "O", "Ga", "Ga", "Ga", "O", "O", "O", "O", "Ga", "Ga", "Ga", "Ga", "O", "O", "O", "O", "O", "O", "O", "O", "O", "O", "O", "Co", "Co", "Co", "Co", "Co", "Co", "Co", "Co", "Co", "Co", "Co", "O", "O", "O", "O", "O", "O", "O", "O", "O", "O", "O", "Pt", "Pt", "Pt", "Pt", "Pt", "Pt", "Pt", "Pt", "Pt", "Pt", "Pt", "O", "O", "O", "O", "O", "O", "O", "O", "O", "O", "O", "Co", "Co", "Co", "Co", "Co", "Co", "Co", "Co", "Co", "Co", "Co", "O", "O", "O", "O", "O", "O", "O", "O", "O", "O", "O", "Pt", "Pt", "Pt", "Pt", "Pt", "Pt", "Pt", "Pt", "Pt", "Pt", "Pt"], "cartesian_positions_angstrom": [[-4.446, 3.832, -13.768], [-1.773, 4.395, -13.733], [-2.562, 9.425, -13.742], [-0.838, 7.144, -13.741], [1.827, 7.726, -13.693], [-3.488, 6.599, -13.719], [0.877, 4.986, -13.682], [-5.157, 8.851, -13.685], [-0.124, 2.145, -13.655], [-6.102, 6.074, -13.658], [3.47, 5.556, -13.628], [-1.075, 8.786, -12.831], [-2.964, 3.268, -12.802], [-0.303, 3.856, -12.753], [-3.676, 8.21, -12.742], [-1.995, 6.016, -12.727], [-4.613, 5.439, -12.726], [2.324, 4.408, -12.692], [0.631, 6.595, -12.703], [-2.666, 11.043, -12.684], [-6.26, 7.676, -12.652], [3.264, 7.162, -12.633], [0.376, 8.31, -11.857], [-2.212, 7.659, -11.854], [-1.493, 2.787, -11.774], [1.186, 3.278, -11.756], [-0.526, 5.452, -11.77], [-3.16, 4.829, -11.76], [-1.17, 10.378, -11.733], [-3.775, 9.882, -11.713], [-4.776, 6.993, -11.68], [2.074, 6.067, -11.616], [0.172, 0.381, -11.542], [-0.091, 9.429, -10.238], [-2.995, 9.395, -10.063], [-1.577, 3.285, -9.958], [1.493, 3.271, -9.95], [1.447, 8.451, -9.654], [-0.021, 2.303, -9.624], [-4.56, 8.485, -9.632], [-1.517, 8.587, -9.575], [0.004, 0.46, -9.476], [-4.423, 6.659, -9.354], [1.39, 6.655, -9.27], [-4.539, 4.8, -9.056], [1.526, 4.773, -8.936], [-3.092, 10.907, -8.939], [-1.509, 4.587, -8.739], [-6.082, 6.737, -8.192], [3.034, 6.755, -8.172], [-3.138, 6.733, -8.02], [0.082, 6.717, -7.978], [-2.98, 4.896, -7.45], [-0.081, 4.895, -7.397], [-1.497, 10.976, -7.414], [3.035, 4.868, -7.37], [-4.557, 9.098, -7.082], [0.022, 2.954, -7.054], [-3.048, 2.983, -7.052], [-1.532, 9.123, -7.008], [-0.013, 8.107, -6.783], [-3.026, 8.077, -6.789], [-1.527, 1.999, -6.788], [-6.066, 8.082, -6.78], [-3.03, 11.377, -6.288], [-4.559, 5.194, -6.293], [1.519, 5.182, -6.276], [-1.534, 5.262, -6.226], [-0.002, 7.613, -5.018], [-1.516, 1.462, -5.042], [-3.044, 7.616, -5.021], [-6.071, 7.579, -5.034], [-3.038, 10.878, -4.484], [-4.557, 4.751, -4.484], [1.519, 4.751, -4.484], [-1.519, 4.751, -4.484], [0.0, 3.757, -4.196], [-4.557, 9.885, -4.196], [-3.038, 3.757, -4.196], [-1.519, 9.885, -4.196], [0.0, 1.848, -3.866], [-4.557, 7.976, -3.866], [1.519, 7.976, -3.866], [-1.519, 7.976, -3.866], [-3.038, 12.213, -3.178], [-4.557, 6.085, -3.178], [1.519, 6.085, -3.178], [-1.519, 6.085, -3.178], [0.0, 8.141, -2.462], [-1.519, 2.013, -2.462], [-3.038, 8.141, -2.462], [-6.076, 8.141, -2.462], [0.0, 6.251, -1.775], [3.038, 6.251, -1.775], [-3.038, 6.251, -1.775], [-6.076, 6.251, -1.775], [0.0, 4.341, -1.445], [3.038, 4.341, -1.445], [-3.038, 4.341, -1.445], [-1.519, 10.469, -1.445], [0.0, 9.476, -1.156], [-1.519, 3.348, -1.156], [-3.038, 9.476, -1.156], [1.519, 3.348, -1.156], [0.0, 0.476, -0.616], [-4.557, 6.604, -0.616], [1.519, 6.604, -0.616], [-1.519, 6.604, -0.616], [0.0, 9.008, 0.616], [-1.519, 2.88, 0.616], [-3.038, 9.008, 0.616], [1.519, 2.88, 0.616], [0.0, 0.008, 1.156], [-4.557, 6.136, 1.156], [1.519, 6.136, 1.156], [-1.519, 6.136, 1.156], [0.0, 5.143, 1.445], [3.038, 5.143, 1.445], [-3.038, 5.143, 1.445], [-6.076, 5.143, 1.445], [0.0, 3.233, 1.775], [-4.557, 9.361, 1.775], [-3.038, 3.233, 1.775], [-1.519, 9.361, 1.775], [0.0, 1.343, 2.462], [-4.557, 7.471, 2.462], [1.519, 7.471, 2.462], [-1.519, 7.471, 2.462], [0.0, 9.527, 3.178], [-1.519, 3.399, 3.178], [-3.038, 9.527, 3.178], [1.519, 3.399, 3.178], [0.0, 7.636, 3.866], [-1.519, 1.509, 3.866], [-3.038, 7.636, 3.866], [-6.076, 7.636, 3.866], [0.0, 5.727, 4.196], [3.038, 5.727, 4.196], [-3.038, 5.727, 4.196], [-6.076, 5.727, 4.196], [-4.557, 4.734, 4.484], [-1.519, 4.734, 4.484], [-3.038, 10.861, 4.484], [1.519, 4.734, 4.484], [-0.005, 1.905, 5.035], [-4.56, 8.023, 5.042], [1.525, 7.998, 5.022], [-1.518, 8.002, 5.017], [-4.541, 4.224, 6.226], [-1.518, 4.292, 6.294], [-3.038, 10.432, 6.277], [1.508, 4.236, 6.287], [-4.548, 7.482, 6.787], [-0.011, 1.404, 6.782], [-1.504, 7.504, 6.78], [1.509, 7.54, 6.792], [0.016, 6.49, 7.008], [-3.026, 6.501, 7.051], [-6.098, 6.532, 7.056], [3.038, 6.515, 7.081], [3.039, 4.618, 7.366], [-0.025, 4.637, 7.416], [-1.438, 10.718, 7.397], [-3.096, 4.588, 7.453], [-1.598, 8.895, 7.973], [-2.931, 2.754, 8.026], [-4.554, 8.858, 8.165], [0.005, 2.749, 8.191], [-4.567, 4.899, 8.74], [1.579, 4.706, 8.933], [-3.042, 10.837, 8.935], [-1.531, 4.688, 9.055], [-2.911, 8.954, 9.26], [-1.652, 2.83, 9.371], [1.514, 2.896, 9.469], [0.005, 7.03, 9.572], [3.048, 7.126, 9.63], [-6.051, 7.183, 9.627], [-2.964, 7.162, 9.654], [0.033, 0.084, 9.947], [-4.495, 6.198, 9.964], [1.483, 6.22, 10.055], [-1.422, 6.192, 10.238], [1.341, 2.985, 11.541], [-3.601, 9.557, 11.619], [-1.312, 2.508, 11.67], [2.247, 5.74, 11.713], [-0.359, 5.245, 11.733], [-2.926, 4.669, 11.756], [-1.001, 10.175, 11.766], [-7.268, 6.216, 11.755], [-4.588, 6.709, 11.776], [0.682, 7.966, 11.852], [-1.901, 7.313, 11.855], [-4.79, 8.461, 12.634], [0.176, 1.818, 12.648], [1.139, 4.578, 12.683], [-2.158, 9.029, 12.702], [-1.474, 4.056, 12.724], [3.745, 5.087, 12.692], [-4.091, 3.48, 12.726], [2.147, 7.412, 12.738], [-5.781, 5.64, 12.753], [-3.119, 6.228, 12.802], [-0.452, 6.838, 12.831], [2.597, 3.941, 13.627], [0.016, 3.421, 13.653], [-5.963, 7.354, 13.653], [-2.403, 10.639, 13.68], [3.628, 6.774, 13.681], [-2.598, 2.895, 13.716], [-3.353, 7.899, 13.692], [-0.689, 8.481, 13.74], [1.035, 6.2, 13.74], [-4.31, 5.102, 13.732], [-1.637, 5.662, 13.768], [-3.332, 7.891, 15.689], [-4.302, 5.1, 15.715], [-0.696, 8.456, 15.723], [2.604, 3.967, 15.664], [-5.952, 7.347, 15.667], [-2.378, 10.661, 15.687], [0.98, 6.206, 15.724], [-0.008, 3.426, 15.68], [3.596, 6.779, 15.685], [-1.661, 5.655, 15.738], [-2.625, 2.876, 15.713], [-3.319, 7.885, 17.696], [-4.287, 5.101, 17.712], [-0.696, 8.439, 17.722], [2.606, 3.993, 17.682], [-5.95, 7.335, 17.683], [-2.358, 10.676, 17.688], [0.948, 6.218, 17.727], [-0.021, 3.434, 17.702], [3.571, 6.78, 17.699], [-1.668, 5.657, 17.735], [-2.637, 2.871, 17.723], [-1.854, 7.295, 18.688], [-2.821, 4.508, 18.697], [0.771, 7.852, 18.703], [-3.513, 9.526, 18.661], [-4.478, 6.741, 18.666], [-0.888, 10.082, 18.676], [2.427, 5.625, 18.682], [1.46, 2.84, 18.67], [-7.102, 6.185, 18.663], [-0.196, 5.065, 18.7], [-1.163, 2.281, 18.693], [-0.383, 6.703, 19.676], [-1.348, 3.916, 19.679], [2.249, 7.258, 19.681], [-2.046, 8.94, 19.642], [-3.012, 6.15, 19.652], [-3.98, 3.366, 19.667], [-3.69, 11.161, 19.636], [-4.662, 8.38, 19.64], [-5.631, 5.595, 19.629], [1.283, 4.471, 19.663], [0.318, 1.689, 19.66], [-4.679, 8.372, 21.649], [-5.641, 5.592, 21.625], [-2.05, 8.921, 21.64], [1.254, 4.471, 21.675], [0.3, 1.695, 21.681], [3.87, 5.043, 21.638], [-0.367, 6.716, 21.676], [-1.352, 3.902, 21.695], [2.246, 7.282, 21.698], [-3.0, 6.148, 21.648], [-3.971, 3.358, 21.674]]}, "structure_relaxed_in_r2scan": {"lattice_angstrom": [[4.557, 6.128, 0.0], [-7.596, 6.128, 0.0], [-1.225, 1.773, 37.321]], "species": ["O", "O", "O", "O", "O", "O", "O", "O", "O", "O", "O", "Co", "Co", "Co", "Co", "Co", "Co", "Co", "Co", "Co", "Co", "Co", "O", "O", "O", "O", "O", "O", "O", "O", "O", "O", "O", "Ga", "Ga", "Ga", "Ga", "O", "O", "O", "O", "Ga", "Ga", "Ga", "O", "O", "O", "O", "O", "O", "O", "O", "Ga", "Ga", "Ga", "Ga", "O", "O", "O", "O", "Ga", "Ga", "Ga", "Ga", "O", "O", "O", "O", "O", "O", "O", "O", "Ga", "Ga", "Ga", "Ga", "O", "O", "O", "O", "Ga", "Ga", "Ga", "Ga", "O", "O", "O", "O", "O", "O", "O", "O", "Ga", "Ga", "Ga", "Ga", "O", "O", "O", "O", "Ga", "Ga", "Ga", "Ga", "O", "O", "O", "O", "O", "O", "O", "O", "Ga", "Ga", "Ga", "Ga", "O", "O", "O", "O", "Ga", "Ga", "Ga", "Ga", "O", "O", "O", "O", "O", "O", "O", "O", "Ga", "Ga", "Ga", "Ga", "O", "O", "O", "O", "Ga", "Ga", "Ga", "Ga", "O", "O", "O", "O", "O", "O", "O", "O", "Ga", "Ga", "Ga", "Ga", "O", "O", "O", "O", "Ga", "Ga", "Ga", "Ga", "O", "O", "O", "O", "O", "O", "O", "O", "Ga", "Ga", "Ga", "O", "O", "O", "O", "Ga", "Ga", "Ga", "Ga", "O", "O", "O", "O", "O", "O", "O", "O", "O", "O", "O", "Co", "Co", "Co", "Co", "Co", "Co", "Co", "Co", "Co", "Co", "Co", "O", "O", "O", "O", "O", "O", "O", "O", "O", "O", "O", "Pt", "Pt", "Pt", "Pt", "Pt", "Pt", "Pt", "Pt", "Pt", "Pt", "Pt", "O", "O", "O", "O", "O", "O", "O", "O", "O", "O", "O", "Co", "Co", "Co", "Co", "Co", "Co", "Co", "Co", "Co", "Co", "Co", "O", "O", "O", "O", "O", "O", "O", "O", "O", "O", "O", "Pt", "Pt", "Pt", "Pt", "Pt", "Pt", "Pt", "Pt", "Pt", "Pt", "Pt"], "cartesian_positions_angstrom": [[-4.465, 3.839, -13.743], [-1.799, 4.405, -13.706], [-2.575, 9.427, -13.719], [-0.858, 7.148, -13.713], [1.804, 7.728, -13.665], [-3.503, 6.606, -13.694], [0.853, 4.993, -13.657], [-5.171, 8.858, -13.661], [-0.142, 2.147, -13.631], [-6.118, 6.081, -13.639], [3.447, 5.559, -13.609], [-1.092, 8.795, -12.802], [-2.988, 3.274, -12.776], [-0.331, 3.867, -12.728], [-3.689, 8.219, -12.721], [-2.019, 6.026, -12.699], [-4.634, 5.444, -12.705], [2.297, 4.414, -12.668], [0.604, 6.601, -12.675], [-2.687, 11.049, -12.668], [-6.281, 7.685, -12.628], [3.241, 7.171, -12.609], [0.354, 8.326, -11.816], [-2.239, 7.676, -11.803], [-1.517, 2.791, -11.751], [1.159, 3.285, -11.728], [-0.554, 5.45, -11.732], [-3.193, 4.82, -11.719], [-1.194, 10.383, -11.703], [-3.794, 9.89, -11.687], [-4.795, 6.99, -11.64], [2.046, 6.08, -11.573], [0.152, 0.38, -11.52], [-0.066, 9.426, -10.209], [-2.968, 9.381, -10.056], [-1.565, 3.298, -9.942], [1.506, 3.261, -9.925], [1.47, 8.455, -9.62], [-0.016, 2.305, -9.608], [-4.541, 8.495, -9.607], [-1.49, 8.606, -9.516], [0.012, 0.464, -9.457], [-4.412, 6.661, -9.369], [1.406, 6.647, -9.299], [-4.529, 4.803, -9.017], [1.534, 4.769, -8.912], [-3.073, 10.904, -8.914], [-1.502, 4.591, -8.711], [-6.073, 6.744, -8.182], [3.043, 6.755, -8.16], [-3.138, 6.742, -8.018], [0.111, 6.722, -7.982], [-2.98, 4.912, -7.447], [-0.073, 4.912, -7.396], [-1.491, 10.976, -7.425], [3.041, 4.875, -7.374], [-4.555, 9.11, -7.053], [0.024, 2.964, -7.032], [-3.046, 3.0, -7.02], [-1.528, 9.132, -6.967], [-0.009, 8.11, -6.795], [-3.023, 8.085, -6.794], [-1.527, 2.009, -6.796], [-6.062, 8.088, -6.785], [-3.026, 11.377, -6.277], [-4.561, 5.2, -6.281], [1.527, 5.183, -6.265], [-1.528, 5.278, -6.215], [0.001, 7.625, -5.014], [-1.516, 1.481, -5.037], [-3.045, 7.628, -5.015], [-6.071, 7.597, -5.027], [-3.038, 10.878, -4.484], [-4.557, 4.751, -4.484], [1.519, 4.751, -4.484], [-1.519, 4.751, -4.484], [0.0, 3.757, -4.196], [-4.557, 9.885, -4.196], [-3.038, 3.757, -4.196], [-1.519, 9.885, -4.196], [0.0, 1.848, -3.866], [-4.557, 7.976, -3.866], [1.519, 7.976, -3.866], [-1.519, 7.976, -3.866], [-3.038, 12.213, -3.178], [-4.557, 6.085, -3.178], [1.519, 6.085, -3.178], [-1.519, 6.085, -3.178], [0.0, 8.141, -2.462], [-1.519, 2.013, -2.462], [-3.038, 8.141, -2.462], [-6.076, 8.141, -2.462], [0.0, 6.251, -1.775], [3.038, 6.251, -1.775], [-3.038, 6.251, -1.775], [-6.076, 6.251, -1.775], [0.0, 4.341, -1.445], [3.038, 4.341, -1.445], [-3.038, 4.341, -1.445], [-1.519, 10.469, -1.445], [0.0, 9.476, -1.156], [-1.519, 3.348, -1.156], [-3.038, 9.476, -1.156], [1.519, 3.348, -1.156], [0.0, 0.476, -0.616], [-4.557, 6.604, -0.616], [1.519, 6.604, -0.616], [-1.519, 6.604, -0.616], [0.0, 9.008, 0.616], [-1.519, 2.88, 0.616], [-3.038, 9.008, 0.616], [1.519, 2.88, 0.616], [0.0, 0.008, 1.156], [-4.557, 6.136, 1.156], [1.519, 6.136, 1.156], [-1.519, 6.136, 1.156], [0.0, 5.143, 1.445], [3.038, 5.143, 1.445], [-3.038, 5.143, 1.445], [-6.076, 5.143, 1.445], [0.0, 3.233, 1.775], [-4.557, 9.361, 1.775], [-3.038, 3.233, 1.775], [-1.519, 9.361, 1.775], [0.0, 1.343, 2.462], [-4.557, 7.471, 2.462], [1.519, 7.471, 2.462], [-1.519, 7.471, 2.462], [0.0, 9.527, 3.178], [-1.519, 3.399, 3.178], [-3.038, 9.527, 3.178], [1.519, 3.399, 3.178], [0.0, 7.636, 3.866], [-1.519, 1.509, 3.866], [-3.038, 7.636, 3.866], [-6.076, 7.636, 3.866], [0.0, 5.727, 4.196], [3.038, 5.727, 4.196], [-3.038, 5.727, 4.196], [-6.076, 5.727, 4.196], [-4.557, 4.734, 4.484], [-1.519, 4.734, 4.484], [-3.038, 10.861, 4.484], [1.519, 4.734, 4.484], [-0.005, 1.888, 5.027], [-4.561, 8.004, 5.037], [1.526, 7.985, 5.015], [-1.52, 7.988, 5.014], [-4.548, 4.208, 6.216], [-1.515, 4.286, 6.282], [-3.046, 10.43, 6.266], [1.507, 4.236, 6.278], [-4.55, 7.476, 6.796], [-0.014, 1.397, 6.786], [-1.51, 7.502, 6.794], [1.504, 7.528, 6.794], [0.009, 6.481, 6.969], [-3.03, 6.486, 7.022], [-6.101, 6.521, 7.033], [3.036, 6.504, 7.055], [3.035, 4.61, 7.374], [-0.028, 4.637, 7.426], [-1.445, 10.702, 7.397], [-3.096, 4.573, 7.449], [-1.628, 8.891, 7.98], [-2.938, 2.743, 8.019], [-4.562, 8.858, 8.16], [-0.003, 2.742, 8.183], [-4.574, 4.896, 8.713], [1.556, 4.708, 8.916], [-3.052, 10.842, 8.914], [-1.547, 4.683, 9.02], [-2.924, 8.964, 9.293], [-1.664, 2.824, 9.371], [1.507, 2.893, 9.46], [-0.028, 7.007, 9.52], [3.024, 7.118, 9.61], [-6.06, 7.18, 9.61], [-2.988, 7.158, 9.623], [0.014, 0.094, 9.928], [-4.511, 6.186, 9.946], [1.45, 6.231, 10.057], [-1.452, 6.187, 10.214], [1.363, 2.979, 11.524], [-3.57, 9.537, 11.582], [-1.286, 2.497, 11.645], [2.271, 5.725, 11.692], [-0.329, 5.232, 11.707], [-2.888, 4.667, 11.724], [-0.969, 10.166, 11.737], [-7.239, 6.202, 11.732], [-4.562, 6.696, 11.755], [0.715, 7.94, 11.808], [-1.877, 7.289, 11.82], [-4.764, 8.445, 12.614], [0.2, 1.803, 12.632], [1.164, 4.566, 12.673], [-2.128, 9.014, 12.68], [-1.446, 4.044, 12.71], [3.776, 5.074, 12.673], [-4.062, 3.461, 12.704], [2.165, 7.396, 12.725], [-5.749, 5.621, 12.733], [-3.092, 6.214, 12.781], [-0.431, 6.821, 12.807], [2.625, 3.929, 13.614], [0.037, 3.406, 13.644], [-5.939, 7.34, 13.636], [-2.376, 10.623, 13.663], [3.648, 6.758, 13.665], [-2.577, 2.881, 13.7], [-3.327, 7.888, 13.67], [-0.665, 8.467, 13.718], [1.052, 6.188, 13.724], [-4.282, 5.082, 13.711], [-1.616, 5.649, 13.748], [-3.32, 7.887, 15.668], [-4.288, 5.095, 15.693], [-0.681, 8.451, 15.7], [2.619, 3.965, 15.644], [-5.94, 7.343, 15.646], [-2.363, 10.652, 15.664], [0.99, 6.203, 15.704], [0.006, 3.419, 15.664], [3.609, 6.774, 15.666], [-1.649, 5.653, 15.718], [-2.611, 2.872, 15.694], [-3.318, 7.888, 17.671], [-4.286, 5.104, 17.688], [-0.695, 8.442, 17.698], [2.606, 3.997, 17.655], [-5.95, 7.339, 17.658], [-2.357, 10.679, 17.662], [0.949, 6.222, 17.705], [-0.02, 3.437, 17.678], [3.571, 6.785, 17.676], [-1.666, 5.66, 17.712], [-2.636, 2.874, 17.701], [-1.858, 7.3, 18.67], [-2.824, 4.514, 18.679], [0.767, 7.857, 18.685], [-3.516, 9.53, 18.642], [-4.482, 6.745, 18.648], [-0.891, 10.087, 18.657], [2.423, 5.63, 18.663], [1.456, 2.844, 18.651], [-7.106, 6.189, 18.644], [-0.201, 5.07, 18.682], [-1.167, 2.287, 18.675], [-0.392, 6.709, 19.664], [-1.356, 3.92, 19.668], [2.24, 7.263, 19.672], [-2.054, 8.946, 19.628], [-3.02, 6.156, 19.639], [-3.988, 3.371, 19.656], [-3.698, 11.166, 19.621], [-4.67, 8.385, 19.626], [-5.64, 5.6, 19.614], [1.276, 4.475, 19.65], [0.309, 1.695, 19.648], [-4.696, 8.387, 21.633], [-5.658, 5.607, 21.608], [-2.068, 8.936, 21.626], [1.237, 4.486, 21.66], [0.282, 1.713, 21.662], [3.856, 5.057, 21.622], [-0.387, 6.735, 21.663], [-1.367, 3.917, 21.68], [2.227, 7.295, 21.683], [-3.019, 6.165, 21.634], [-3.987, 3.373, 21.659]]}}], "notes_on_the_results": {"notes": ["the search could add or remove atoms at the chemical potentials given, as if from a reservoir, and the interface energy includes what that gained; had the two crystals been their only source, with pure elements left over, the same cells would give 2.73 J/m², or less if those elements reacted in turn", "the valence edge is the highest level on the k-mesh, without spin–orbit coupling, so the gap and the hole barrier may be a little over this method's converged values"]}, "run_times": ["structure search with the learned potential PET-MAD, 3 runs (271 to 274 atoms): 1,408 to 1,513 s each on 16 vCPUs (AMD EPYC).", "r²SCAN relaxation, 3 runs (271 to 274 atoms): 930 to 1,266 s each on 16 vCPUs (Intel Xeon).", "r²SCAN single point (272 atoms): 2,271 s on 60 vCPUs (Intel Xeon).", "r²SCAN single point, 2 runs (271 to 274 atoms): 342 to 556 s each on 60 vCPUs (Intel Xeon)."]}